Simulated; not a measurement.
{"formula": "Y4MgAl2", "space_group": "R-3m", "property": "magnetic ground state among collinear orders", "method": {"name": "r²SCAN", "program": "dft", "known_error": "On metals with no moment on V to Ni or in an f shell in our tests, it told rightly whether a magnet has a net moment or is an antiferromagnet in 4 of 7, gave moments to 7 of 18 that have no magnetic order, and made weak magnets' moments several times too large. Its competing phases and elements may have used any of our builds. Put on one zero, their energies agreed within 0.13 meV per atom in nine of ten, but about one magnetic run in fifty ended in another state."}, "notes": ["The moments are spins alone, and a site's is that within a sphere whose radius is about 0.4 of its atom's shortest bond.", "A label such as Y1 counts that element's sites, in the structure's order."], "caution": "Some of these results are doubtful; see the notes after them.", "values": {"magnetic_order": "antiferromagnetic", "kind_of_order_is_decided_in_this_method": false, "net_moment_μB_per_formula_unit": 0.0, "site_moments_μB": {"Y1": [0.17, -0.17], "Y2": [0.05, -0.05]}, "list_of_orders": [{"order": "the ground state's order (spins opposed in all of the Y1–Y1 pairs at 6.51 Å)", "energy_meV_per_magnetic_atom": -2.7}, {"order": "parallel spins (0.1 μB on Y)", "energy_meV_per_magnetic_atom": 0}, {"order": "no moments", "energy_meV_per_magnetic_atom": 2.6}]}, "structure": {"cell": {"a": 5.142, "c": 24.755}, "sites": [["Y", "6c", 0, 0, 0.1315], ["Y", "6c", 0, 0, 0.3847], ["Mg", "3a", 0, 0, 0], ["Al", "6c", 0, 0, 0.2556]], "relaxed_in": "r²SCAN", "starting_structure": "a calculated one from the Alexandria database"}, "ground_state": {"method": "r²SCAN", "program": "dft", "energy_above_hull_meV_per_atom": 81}, "notes_on_the_results": {"notes": ["By their coarse meshes of k-points, the list's energies can be several meV off.", "The magnetic order is undecided, since the lowest states are too close to rank with confidence. One of them has a net moment of 0.9 μB per formula unit, and the values are for another. Spins are parallel out to 6.19 Å, and opposed in all of the Y1–Y1 pairs at 6.51 Å and in none at 8.04 Å. The spins form (001) layers 1.7 to 6.5 Å apart, two up and two down. Only some starts reach its moments, and DFT often gives such a metal moments that the real one lacks, so this one's may not be real.", "This is the lowest state found from nine collinear starts. The list's distances and energies, per magnetic atom, are from rougher runs with fewer k-points, on the structure relaxed from parallel spins. With the full k-points, and relaxed only where that promised a gain, this state lies 1.8 meV per magnetic atom below parallel spins. Relaxing this order promised next to no gain, so its structure is the one to which the parallel start relaxed. The atoms that count as magnetic here are half of the Y."]}}